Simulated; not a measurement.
{"formula": "MnH2Te2", "space_group": "C2/m", "property": "optical response and colour of a metal", "method": {"name": "r²SCAN+rVV10", "program": "dft", "known_error": "In our tests on 21 metals, its reflectance near 633 nm missed the measured one by 4 percentage points in the median, but by 19 to 28 in copper, TiN and AuAl₂, and in an earlier test by 38 in VN."}, "notes": ["The spectrum is that of independent particles, without local fields or spin–orbit coupling. The free electrons' damping isn't calculated, but taken as 0.1 eV. The transitions between bands are smeared by 0.1 eV, and their lifetimes, which would smooth peaks and dips, are left out.", "A reflectance is a flat surface's at normal incidence, and the colour is that of its mirror reflection in daylight. They and ε are means over polarisations. The film is free-standing and has that mean ε, and the sunlight is AM1.5G. The sphere is far smaller than the wavelength, and a value for a range is a mean over photon energy. The dip is the lowest clear local minimum from 390 to 750 nm, and its place is only rough.", "These are the figures of the magnetic order that is given, and can change much with that order. The plasma energy and colour can be far off if the moments are false. Local fields would change ε most for light polarised perpendicular to its layers.", "The lowest plasmon is taken as the first energy at which ε₁ rises through zero with an ε₂ under 2, or under 5 if that zero is sharp. The strongest peak of energy loss can lie far higher. Over 8 eV ε₁ often grazes zero, so the plasmon can be many eV wide, and another zero could have counted. Its energy hasn't been tested against measurement.", "The remaining notes are on the crystal's structure and ground state.", "r²SCAN+rVV10 can give a metal moments that are too large, or that the real one lacks, and can choose the wrong order."], "caution": "The crystal's structure or ground state is in some doubt; see the notes after the results.", "values": {"unscreened_plasma_energy_of_free_electrons_eV": 2.8, "least_unscreened_plasma_energy_over_polarisations_eV": 0.22, "polarisation_of_plasmon_and_onset": "in the direction in which the crystal conducts best", "lowest_plasmon_eV": 15.59, "interband_onset_eV": null, "reflectance_percent": {"450 nm": 26, "550 nm": 41, "633 nm": 32, "650 nm": 32}, "permittivity_at_633_nm": {"ε1": 4.9, "ε2": 7.2}, "dip_in_reflectance": {"wavelength_nm": 450, "reflectance_percent": 26}, "interband_ε2": {"0.5 eV": 17, "0.75 eV": 5.9, "1 eV": 11, "1.25 eV": 12, "1.5 eV": 7.1, "2 eV": 7.6, "3 eV": 9.3, "5 eV": 5.4}, "colour_CIELAB": {"L*": 68, "a*": -9, "b*": 11, "C*": 15}, "sunlight_absorbed_by_an_opaque_piece_percent": 60, "daylight_through_a_10_nm_film_percent": 47, "width_of_hyperbolic_range_eV": 0.31, "absorption_of_a_small_sphere_in_water_um2_per_um3": {"400 to 700 nm": 20, "700 to 1350 nm": 8.2}, "mean_interband_ε2_from_800_to_2500_nm": 9.7}, "structure": {"cell": {"a": 6.543, "b": 3.801, "c": 9.179, "beta": 90.88}, "sites": [["Mn", "2a", 0, 0, 0], ["H", "4i", 0.0433, 0, 0.5269], ["Te", "4i", 0.331, 0, 0.8284]], "relaxed_in": "r²SCAN+rVV10", "starting_structure": "a calculated one from the Alexandria database"}, "ground_state": {"method": "r²SCAN+rVV10", "program": "dft", "energy_above_hull_meV_per_atom": 42, "magnetic_order": "ferromagnetic", "kind_of_order_is_decided_in_this_method": false}, "notes_on_the_results": {"notes": ["The free electrons' plasma energy is 2.80 eV (3.4 along a, 3.4 along b and 0.2 along c). The plasmon is given for light polarised in the direction in which the crystal conducts best. That polarisation's ε₁ first rises through zero at 0.88 eV, but with an ε₂ of 10 that is too damped to count as a plasmon. The lowest zero that is sharp, or has little loss, is the plasmon at 15.59 eV.", "Up to 8 eV, the mean ε₂ of the transitions between bands has local peaks of 16 at 1.1 eV, 9.5 at 2.2 eV, 9.4 at 3.0 eV and 5.3 at 4.8 eV. For light polarised in the direction in which the crystal conducts best, the ε₂ of the transitions between bands is already over 1 at 0.3 eV, the lowest energy that is looked at, so no onset is given. A clear window, in which it stays under 1 just above the plasmon, is looked for only where the plasmon lies under 5 eV.", "At 633 nm, depending on the polarisation, the reflectance runs from 29 to 35%, a contrast of 6 points.", "Between 0.5 and 5 eV, a small sphere of it in water absorbs with its most prominent peak at 4.16 eV, where its cross-section for each volume is 49 μm² per μm³ and ε is −0.20 + 4.1i for the polarisation that absorbs most. The sphere's plasmon needs ε₁ near −3.5 and a small ε₂.", "From 0.43 eV to 0.74 eV the crystal is hyperbolic: ε₁ is negative for one polarisation and positive for another, and in both larger in size than ε₂. The loss matters least at 0.64 eV, where ε is −23 + 17i along a and 8.3 + 0.20i along c. Its lower end is set by the negative ε₁, and just beyond it ε is −47 + 47i along b. Its upper end is set by the negative ε₁, and just beyond it ε is −11 + 11i along a.", "The remaining notes are on the crystal's structure and ground state.", "The magnetic order is undecided, since the lowest states are too close to rank with confidence."]}, "run_times": {"this_property": ["r²SCAN+rVV10 single point with independent-particle optics (5 atoms, 800 k-points, 400-point k-mesh for the optics, 65 bands, k·p interpolation between the k-points, spin-polarised): 24 s on 16 vCPUs (AMD EPYC)."]}}